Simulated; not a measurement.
{"formula": "YAg2Si2", "space_group": "I4/mmm", "property": "surface energy and work function", "of": {"face": "(1 0 1)", "termination": "half a plane of Y, with Ag at 0.97 Å beneath it as cut"}, "method": {"name": "r²SCAN on a slab", "program": "dft", "known_error": "In our r²SCAN tests, work functions were 0.2 eV too low on average and up to 0.7 (37 faces of 16 crystals), and five elements' mean surface energies within 21% of measurement; compounds' are untested."}, "notes": ["The surface stress is rough: in our test on one face of a metal, it went from 0.8 to 1.9 N/m with the mesh and the thickness.", "The cut leaves half of one plane on each side, and a face that ends in a whole plane can have very different values.", "The cut breaks 16.8 Y–Ag (3.39 Å), 16.8 Y–Si (3.14 Å), 8.4 Ag–Ag (2.93 Å) and 8.4 Ag–Si (2.58 Å) bonds per nm², for the two new faces together.", "The slab is bare and stoichiometric. A learned potential (PET-OMat) chose its cut and starting positions, from which r²SCAN relaxed it. A reconstruction may have been missed, and no other thickness was tried."], "values": {"surface_energy_J_per_m2": 1.36, "work_function_eV": 2.84, "tensile_surface_stress_averaged_over_directions_N_per_m": 0.2, "outer_atoms_move_out_from_slab_middle_A": {"Y": -0.44}}, "structure": {"cell": {"a": 4.137, "c": 10.733}, "sites": [["Y", "2a", 0, 0, 0], ["Ag", "4d", 0, 0.5, 0.25], ["Si", "4e", 0, 0, 0.3937]], "relaxed_in": "r²SCAN", "starting_structure": "a calculated one from the Materials Cloud three-dimensional crystals database, as copied in the data set Massive Atomic Diversity", "slab": {"atoms": 40, "thickness_A": 15.4, "surface_cell": {"a": 6.11, "b": 8.27, "gamma": 70.2}}}, "ground_state": {"method": "r²SCAN", "program": "dft", "energy_above_hull_meV_per_atom": 0, "magnetic_order": "none"}, "notes_on_the_results": {"notes": ["Another cut of this face gives 1.42 J/m², as the mean of its two sides."]}, "run_times": {"this_property": ["The learned potential PET-OMat, first guess at the structure, which DFT may not use (5 atoms): 9 s on 4 vCPUs (AMD EPYC).", "The learned potential PET-OMat, screening and relaxations of candidate slabs, 3 runs (at most 112 atoms): from 33 s (1 face) to 91 s (12 faces) on 16 vCPUs, summing to 2.6 min.", "r²SCAN relaxation in a fixed cell, 5 runs (cell with vacuum): from 13 s (15 atoms, 81 k-points, 6 steps) to 63 s (40 atoms, 30 k-points, 5 steps) on 16 vCPUs (AMD EPYC), summing to 3.6 min.", "r²SCAN single point, 6 runs: from 16 s (10 atoms, 1,300 k-points) to 66 s (40 atoms, 63 k-points, cell with vacuum) on 16 vCPUs (AMD EPYC), summing to 4.2 min.", "r²SCAN single point, 4 runs: from 40 s (5 atoms, 2,548 k-points) to 56 s (5 atoms, 2,340 k-points) on 4 vCPUs (AMD EPYC), summing to 3.1 min.", "Together these used 3.0 vCPU-hours.", "These runs were for 5 cuts of its faces together."]}}